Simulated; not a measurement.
{"formula": "TiNbCP", "space_group": "P-6m2", "property": "optical response and colour of a metal", "method": {"name": "r²SCAN", "program": "dft", "known_error": "In our tests on 21 metals, its reflectance near 633 nm missed the measured one by 4 percentage points in the median, but by 19 to 28 in copper, TiN and AuAl₂, and in an earlier test by 38 in VN."}, "notes": ["The spectrum is that of independent particles, without local fields or spin–orbit coupling. The free electrons' damping isn't calculated, but taken as 0.1 eV. The transitions between bands are smeared by 0.1 eV, and their lifetimes, which would smooth peaks and dips, are left out.", "A reflectance is a flat surface's at normal incidence, and the colour is that of its mirror reflection in daylight. They and ε are means over polarisations. The film is free-standing and has that mean ε, and the sunlight is AM1.5G. The sphere is far smaller than the wavelength, and a value for a range is a mean over photon energy. The dip is the lowest clear local minimum from 390 to 750 nm, and its place is only rough.", "The lowest plasmon is taken as the first energy at which ε₁ rises through zero with an ε₂ under 2, or under 5 if that zero is sharp. The strongest peak of energy loss can lie far higher. Over 8 eV ε₁ often grazes zero, so the plasmon can be many eV wide, and another zero could have counted. Its energy hasn't been tested against measurement."], "values": {"unscreened_plasma_energy_of_free_electrons_eV": 2.38, "least_unscreened_plasma_energy_over_polarisations_eV": 2.05, "polarisation_of_plasmon_and_onset": "across c", "lowest_plasmon_eV": 21.26, "interband_onset_eV": null, "reflectance_percent": {"450 nm": 48, "550 nm": 52, "633 nm": 53, "650 nm": 54}, "permittivity_at_633_nm": {"ε1": 3.1, "ε2": 23}, "dip_in_reflectance": {"wavelength_nm": 410, "reflectance_percent": 46}, "interband_ε2": {"0.5 eV": 63, "0.75 eV": 47, "1 eV": 41, "1.25 eV": 33, "1.5 eV": 30, "2 eV": 22, "3 eV": 16, "5 eV": 11}, "colour_CIELAB": {"L*": 77, "a*": 0, "b*": 4, "C*": 4}, "sunlight_absorbed_by_an_opaque_piece_percent": 45, "daylight_through_a_10_nm_film_percent": 22, "width_of_hyperbolic_range_eV": 0.0, "absorption_of_a_small_sphere_in_water_um2_per_um3": {"400 to 700 nm": 12, "700 to 1350 nm": 4.2}, "mean_interband_ε2_from_800_to_2500_nm": 41}, "structure": {"cell": {"a": 3.239, "c": 11.5}, "sites": [["Ti", "2g", 0, 0, 0.3545], ["Nb", "2h", "1/3", "2/3", 0.1509], ["C", "2i", "2/3", "1/3", 0.2579], ["P", "1a", 0, 0, 0], ["P", "1d", "1/3", "2/3", 0.5]], "relaxed_in": "r²SCAN", "starting_structure": "a calculated one from the Open Quantum Materials Database"}, "ground_state": {"method": "r²SCAN", "program": "dft", "energy_above_hull_meV_per_atom": 0, "magnetic_order": "none"}, "notes_on_the_results": {"notes": ["The free electrons' plasma energy is 2.38 eV (2.5 across c and 2.0 along c). The plasmon is given for light polarised across c, where the crystal conducts best. That polarisation's ε₁ first rises through zero at 0.26 eV, but with an ε₂ of 88 that is too damped to count as a plasmon. The lowest zero that is sharp, or has little loss, is the plasmon at 21.26 eV.", "For light polarised across c, the ε₂ of the transitions between bands is already over 1 at 0.3 eV, the lowest energy that is looked at, so no onset is given. A clear window, in which it stays under 1 just above the plasmon, is looked for only where the plasmon lies under 5 eV.", "At 633 nm, by axis, ε is 4.9 + 20i across c and −0.66 + 29i along c. Depending on the polarisation, it reflects 50% across c and 60% along c, a contrast of 10 points.", "The absorption of a small sphere of it in water has no strong, clear peak between 0.5 and 5 eV, but rises to 43 μm² per μm³ by 5 eV. The sphere's plasmon needs ε₁ near −3.5 and a small ε₂.", "From 1.92 eV to 3.91 eV, ε₁ is negative for one polarisation and positive for another, and that is the widest of several such stretches. But to count as hyperbolic it has to be larger in size than ε₂ in both, and no such range is 0.05 eV wide. Within that stretch it comes nearest at 3.30 eV, where ε is 5.0 + 19i across c and −4.2 + 16i along c."]}, "run_times": {"this_property": ["r²SCAN single point with independent-particle optics (8 atoms, 676 k-points, 89 bands, k·p interpolation between the k-points): 66 s on 4 vCPUs (AMD EPYC)."]}}